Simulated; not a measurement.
{"formula": "ZrPO4", "space_group": "Cm", "property": "refractive index and optical absorption", "method": {"name": "r²SCAN by independent particles, moved to HSE06's gap, without excitons, local fields, phonons or spin–orbit coupling", "program": "dft", "known_error": "In our tests on 54 crystals with direct gaps over 1.2 eV, it missed the refractive index measured below the gap by 3% on average, while Abbe numbers were about a quarter too high, and absorption near the edge was often only half the measured."}, "notes": ["Coordinates of k are in the reciprocal axes of the conventional cell.", "The remaining notes are on the crystal's structure and ground state.", "The gap in r²SCAN is typically 20 to 30% too narrow, by our tests."], "values": {"refractive_index_at_long_wavelengths": 1.85, "electronic_permittivity": 3.43, "refractive_index_at_589_nm": 1.89, "refractive_index_at_589_nm_by_polarisation": {"along b": 1.81, "nearly perpendicular to the ab plane": 1.88, "at 9° from a": 1.97}, "birefringence_at_long_wavelengths": 0.149, "birefringence_at_589_nm": 0.166, "abbe_number": 33, "onset_of_direct_absorption_at_1_per_μm_eV": 4.83, "onset_above_band_gap_eV": 0.09, "onset_of_direct_absorption_at_10_per_μm_eV": 5.22, "direct_absorption_at_589_nm_per_μm": 0, "efficiency_of_an_ideal_solar_cell_0.5_μm_thick_by_direct_absorption_percent": 0.0}, "structure": {"cell": {"a": 8.565, "b": 6.599, "c": 6.185, "beta": 109.15}, "sites": [["Zr", "2a", 0, 0, 0], ["Zr", "2a", 0.4733, 0, 0.2311], ["P", "2a", 0.5508, 0, 0.7903], ["P", "2a", 0.9175, 0, 0.429], ["O", "2a", 0.0234, 0, 0.6782], ["O", "2a", 0.239, 0, 0.1656], ["O", "2a", 0.7348, 0, 0.3938], ["O", "2a", 0.7423, 0, 0.8785], ["O", "4b", -0.0001, 0.3249, 0.943], ["O", "4b", 0.4681, 0.3206, 0.3028]], "relaxed_in": "r²SCAN", "starting_structure": "a calculated one from the Alexandria database"}, "ground_state": {"method": "r²SCAN", "program": "dft", "energy_above_hull_meV_per_atom": 101, "magnetic_order": "none"}, "notes_on_the_results": {"notes": ["Every transition is moved up by 0.93 eV, which makes the least direct gap 4.80 eV, as in HSE06. The band gap in HSE06 is 4.74 eV, and without phonons nothing is absorbed between the two.", "The transition across r²SCAN's least direct gap, at the zone-boundary point k = (0.5, 0.5, −0.5), is weak: its Kane energy 2|p|²/m is 0.19 eV, as a mean over polarisations. The first transition at that point whose mean Kane energy is 1 eV or more lies 1.64 eV higher.", "Some polarisation reaches 1 per μm at 4.82 eV, and at 4.90 eV all of them do, a spread of 0.09 eV. The first polarisation lies at 41° from c and the last at 30° from c, 70° apart.", "Up to 12 eV, the mean ε₂, smoothed by 0.1 eV, has peaks of 2.6 at 5.9 eV, 4.0 at 7.0 eV and 3.7 at 8.2 eV.", "The onsets share the error of HSE06's gap. In our tests on crystals other than halides to which it gave 4 to 6 eV, HSE06 missed 14 measured band gaps by 0.4 eV on average, nearly always too narrow, and 28 edges of absorption by as much, either way."]}, "run_times": {"this_property": ["HSE06 single point with band energies (12 atoms, 45 k-points, bands at 8 k-points): 18 s on 16 vCPUs (AMD EPYC).", "r²SCAN single point with independent-particle optics (12 atoms, 100 k-points, 88 bands, k·p interpolation between the k-points): 51 s on 4 vCPUs (AMD EPYC).", "r²SCAN single point with independent-particle optics (12 atoms, 100 k-points, 1 k-point for the optics, 32 empty bands): 23 s on 4 vCPUs (AMD EPYC).", "Together these used 9.7 vCPU-minutes."]}}